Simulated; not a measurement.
{"material": "amorphous Mg₀.₅Zr₀.₅O₀.₉₁N₀.₃₉ on GaN", "family": "amorphous insulators on GaN and silicon carbide", "design": {"channel": "GaN", "host": "Zr", "guest": "Mg", "share": 0.5, "nitrogen": 0.3}, "what": "one cell of amorphous Mg₀.₅Zr₀.₅O₀.₉₁N₀.₃₉", "formula": "Mg25Zr25N20O45", "method": "Quenched from the melt with the learned potential PET-MAD, which also gave the vibrations, and relaxed with its cell in r²SCAN (our DFT code). The gap with vibrations is from one snapshot, so its difference from the gap at rest is noisy. A gap is at Γ. It passes over one filled level for every 20 anions, and up to as many empty ones that are spread over fewer than ten atoms. The optical permittivity is from r²SCAN in VASP.", "check_against_measurements": {"summary": "Barriers for holes were compared with 18 photoemission values from three groups, mostly of simple oxides on GaN. A change of insulator within one group's values was 0.63 eV off, against 1.03 eV for predicting no change, but among the metal oxides alone it was hardly better than predicting no change. Barriers for electrons failed the same check (1.6 eV off, no better than no change), and oxynitrides, the interface's own dipole and the other properties are unchecked.", "properties": {"barrier for holes": {"bar": "missed, with an error in a change of 0.63 eV, where 0.5 was allowed and predicting no change gives 1.03", "least_change_taken_as_resolved": "0.65 eV"}}, "failed": {"barrier for electrons": "an error in a change of 1.63 eV, against a bar of 0.50 and 1.60 for predicting no change"}}, "known_limit": "Against 12 measured cases on GaN and SiC, ten of this method's conduction edges were within about 0.8 eV, as often high as low. MgO's was about 3 eV too low, and that of an oxide of Al and Ti 1.5 eV too high. So a change in the barrier for electrons between insulators was no better than predicting none.", "caveats": ["By our own rule, a cell is partly crystallised if its cations' strongest Bragg peak is over half a perfect crystal's. Glassy ones have 0.15 to 0.4 of it, and some lie between.", "The hybrid's gaps of these glasses can miss those of real films by about 2 eV either way. Silica's is 9.9 eV against a measured 8.9 (Afanas'ev and Stesmans, 2000), and MgO's barriers on GaN are 2.3 eV for holes and 0.1 for electrons, against a measured 1.2 and 2.8 (Supardan and colleagues, 2019)."], "quench_ps": 13.8, "partly_crystallised": false, "density_g_cm3": 4.334, "optical_permittivity_zz": 4.471, "gap_ev": {"r2scan": 3.295, "hse06": 4.106, "dielectric_dependent_pbe0": 4.64, "dielectric_dependent_pbe0_with_vibrations": 4.386}, "cations": {"Mg": {"anions_around": 4.4, "median_bond_angstrom": 2.042}, "Zr": {"anions_around": 5.8, "median_bond_angstrom": 2.14}}, "largest_force_left_ev_angstrom": 0.037, "structure_from_learned_potential": {"lattice_angstrom": [[11.426, 0.0, 0.0], [0.0, 11.426, 0.0], [0.0, 0.0, 11.426]], "sites_fractional": [["O", 0.2973, 0.4634, 0.8159], ["O", 0.7599, 0.7926, 0.7618], ["O", 0.4219, 0.5491, 0.0701], ["N", 0.3221, 0.9951, 0.7533], ["Mg", 0.0899, 0.8782, 0.2556], ["O", 0.4047, 0.0977, 0.526], ["O", 0.2797, 0.6693, 0.242], ["Mg", 0.228, 0.9385, 0.9263], ["Zr", 0.7678, 0.0233, 0.9799], ["Mg", 0.4795, 0.8608, 0.9108], ["N", 0.8562, 0.0364, 0.8372], ["Mg", 0.9505, 0.2876, 0.592], ["Zr", 0.1342, 0.1079, 0.3785], ["Zr", 0.7862, 0.1822, 0.3949], ["Mg", 0.9301, 0.1999, 0.8375], ["O", 0.4885, 0.1064, 0.0486], ["Mg", 0.9959, 0.8393, 0.04], ["Zr", 0.6867, 0.2116, 0.6353], ["Mg", 0.7574, 0.9647, 0.7106], ["Mg", 0.9568, 0.1253, 0.1756], ["O", 0.5852, 0.9241, 0.512], ["N", 0.3379, 0.3241, 0.611], ["O", 0.3323, 0.8197, 0.5374], ["O", 0.0048, 0.6845, 0.5398], ["Mg", 0.5707, 0.8693, 0.1418], ["Zr", 0.2679, 0.4814, 0.987], ["O", 0.148, 0.7861, 0.3863], ["N", 0.5181, 0.8246, 0.7378], ["O", 0.451, 0.1614, 0.2743], ["N", 0.6207, 0.5701, 0.8329], ["O", 0.437, 0.4389, 0.3761], ["Mg", 0.0891, 0.58, 0.6438], ["O", 0.1567, 0.8617, 0.1019], ["Zr", 0.1939, 0.3795, 0.5038], ["Zr", 0.5475, 0.0473, 0.3795], ["O", 0.0733, 0.8728, 0.8873], ["Zr", 0.7541, 0.4563, 0.7542], ["Zr", 0.1373, 0.2241, 0.0034], ["N", 0.6958, 0.7852, 0.2366], ["O", 0.2422, 0.08, 0.0238], ["O", 0.9422, 0.7809, 0.218], ["N", 0.5982, 0.0957, 0.7451], ["O", 0.1112, 0.1871, 0.2123], ["N", 0.1803, 0.722, 0.6929], ["Mg", 0.1986, 0.331, 0.2407], ["Zr", 0.8226, 0.9165, 0.2708], ["O", 0.5099, 0.3521, 0.8858], ["Zr", 0.3533, 0.7423, 0.7117], ["N", 0.1179, 0.1759, 0.7924], ["N", 0.6971, 0.0576, 0.2718], ["Zr", 0.3318, 0.8138, 0.3577], ["Zr", 0.815, 0.6532, 0.1836], ["Mg", 0.9108, 0.97, 0.5071], ["Zr", 0.5775, 0.4926, 0.0008], ["O", 0.2656, 0.2618, 0.3809], ["Zr", 0.2386, 0.1172, 0.659], ["O", 0.9712, 0.8878, 0.6438], ["O", 0.1538, 0.0087, 0.5428], ["N", 0.9534, 0.2138, 0.0161], ["O", 0.8037, 0.8438, 0.4399], ["Mg", 0.1633, 0.3561, 0.7707], ["Mg", 0.5874, 0.2001, 0.1554], ["O", 0.0878, 0.2253, 0.5083], ["Mg", 0.1508, 0.6148, 0.3559], ["O", 0.8886, 0.9745, 0.1011], ["O", 0.2334, 0.5538, 0.4971], ["N", 0.616, 0.3891, 0.6412], ["O", 0.6475, 0.8801, 0.9825], ["N", 0.6142, 0.2131, 0.4568], ["N", 0.843, 0.3447, 0.4612], ["O", 0.3156, 0.7661, 0.8929], ["Zr", 0.9174, 0.4217, 0.3198], ["O", 0.1489, 0.6167, 0.0089], ["Mg", 0.729, 0.7261, 0.9306], ["Mg", 0.8497, 0.6788, 0.4775], ["Mg", 0.2752, 0.7439, 0.0798], ["Zr", 0.1266, 0.8229, 0.5629], ["N", 0.972, 0.0246, 0.3401], ["O", 0.8304, 0.4391, 0.9228], ["Mg", 0.4175, 0.5609, 0.2476], ["Zr", 0.3605, 0.0364, 0.1488], ["O", 0.8909, 0.6968, 0.0037], ["Mg", 0.7215, 0.481, 0.498], ["O", 0.9088, 0.4801, 0.1321], ["Mg", 0.1395, 0.7199, 0.8603], ["O", 0.6785, 0.6188, 0.0657], ["O", 0.2443, 0.984, 0.2998], ["O", 0.4452, 0.5957, 0.6555], ["Mg", 0.9093, 0.7246, 0.7055], ["Zr", 0.9808, 0.5403, 0.9616], ["O", 0.461, 0.6811, 0.371], ["Mg", 0.547, 0.1824, 0.9038], ["O", 0.7014, 0.187, 0.0025], ["N", 0.2535, 0.3401, 0.0808], ["Zr", 0.611, 0.7838, 0.3955], ["O", 0.8555, 0.2661, 0.2344], ["O", 0.836, 0.2913, 0.7249], ["Zr", 0.4811, 0.9867, 0.6584], ["O", 0.0985, 0.4453, 0.3355], ["Zr", 0.4602, 0.4238, 0.7285], ["O", 0.6391, 0.3697, 0.1129], ["O", 0.4071, 0.8798, 0.0687], ["O", 0.0036, 0.6128, 0.8041], ["Mg", 0.0124, 0.9829, 0.7809], ["Zr", 0.632, 0.6845, 0.6883], ["Mg", 0.4087, 0.5677, 0.4897], ["N", 0.8123, 0.1038, 0.5581], ["N", 0.8192, 0.5668, 0.3436], ["O", 0.0946, 0.4015, 0.9221], ["Zr", 0.8191, 0.322, 0.0627], ["O", 0.6397, 0.6514, 0.5081], ["N", 0.8012, 0.5799, 0.6453], ["N", 0.4745, 0.905, 0.293], ["O", 0.0759, 0.4125, 0.6365], ["Zr", 0.4383, 0.2755, 0.4507]]}, "structure_after_r2scan": {"lattice_angstrom": [[11.246, -0.444, 0.016], [-0.444, 11.308, 0.042], [0.016, 0.042, 11.734]], "sites_fractional": [["O", 0.3086, 0.4381, 0.8189], ["O", 0.7535, 0.7824, 0.788], ["O", 0.4342, 0.5579, 0.0572], ["N", 0.306, 0.0074, 0.7356], ["Mg", 0.1096, 0.8775, 0.2641], ["O", 0.3811, 0.0879, 0.517], ["O", 0.2896, 0.6518, 0.2506], ["Mg", 0.1942, 0.0341, 0.8697], ["Zr", 0.7875, 0.0473, 0.9983], ["Mg", 0.4562, 0.8148, 0.8996], ["N", 0.8363, 0.0377, 0.8415], ["Mg", 0.957, 0.2777, 0.5937], ["Zr", 0.1313, 0.1312, 0.3706], ["Zr", 0.7955, 0.1781, 0.404], ["Mg", 0.9333, 0.203, 0.842], ["O", 0.4493, 0.1003, 0.0416], ["Mg", 0.015, 0.8602, 0.0391], ["Zr", 0.695, 0.1919, 0.6429], ["Mg", 0.6799, 0.9373, 0.7923], ["Mg", 0.9403, 0.1465, 0.1883], ["O", 0.5467, 0.8822, 0.4582], ["N", 0.3416, 0.3118, 0.6085], ["O", 0.3366, 0.8225, 0.5554], ["O", 0.0429, 0.665, 0.4991], ["Mg", 0.5622, 0.8672, 0.1321], ["Zr", 0.2723, 0.5043, 0.9703], ["O", 0.1887, 0.8006, 0.3844], ["N", 0.5127, 0.811, 0.7307], ["O", 0.4673, 0.1795, 0.2857], ["N", 0.6195, 0.5481, 0.8215], ["O", 0.4812, 0.4276, 0.379], ["Mg", 0.0372, 0.575, 0.6506], ["O", 0.1742, 0.8661, 0.1118], ["Zr", 0.2132, 0.3937, 0.5142], ["Zr", 0.5489, 0.0387, 0.3538], ["O", 0.0754, 0.891, 0.8803], ["Zr", 0.7686, 0.4541, 0.7541], ["Zr", 0.1275, 0.2524, 0.039], ["N", 0.6995, 0.7882, 0.228], ["O", 0.2059, 0.1022, 0.0211], ["O", 0.9536, 0.7876, 0.2349], ["N", 0.5807, 0.0796, 0.7406], ["O", 0.0928, 0.2303, 0.2144], ["N", 0.1673, 0.7094, 0.6898], ["Mg", 0.1993, 0.3703, 0.2513], ["Zr", 0.8365, 0.9243, 0.2714], ["O", 0.5163, 0.3319, 0.8873], ["Zr", 0.3436, 0.6955, 0.6907], ["N", 0.1041, 0.1628, 0.7721], ["N", 0.7051, 0.0486, 0.2696], ["Zr", 0.3711, 0.7968, 0.3713], ["Zr", 0.8191, 0.6596, 0.187], ["Mg", 0.9252, 0.9782, 0.5177], ["Zr", 0.5808, 0.4897, 0.991], ["O", 0.2687, 0.2857, 0.3767], ["Zr", 0.2274, 0.1294, 0.6311], ["O", 0.975, 0.8666, 0.6397], ["O", 0.1311, 0.0074, 0.5194], ["N", 0.9266, 0.2125, 0.0228], ["O", 0.8169, 0.8407, 0.442], ["Mg", 0.1582, 0.3484, 0.7753], ["Mg", 0.5418, 0.2156, 0.1359], ["O", 0.1055, 0.2293, 0.5199], ["Mg", 0.1628, 0.6218, 0.3778], ["O", 0.9069, 0.9778, 0.1097], ["O", 0.2848, 0.5655, 0.4921], ["N", 0.6326, 0.3723, 0.6457], ["O", 0.6533, 0.8939, 0.9782], ["N", 0.6173, 0.1756, 0.4728], ["N", 0.851, 0.3503, 0.4648], ["O", 0.3249, 0.6945, 0.8665], ["Zr", 0.9141, 0.4356, 0.326], ["O", 0.1498, 0.6291, 0.0101], ["Mg", 0.744, 0.7454, 0.9525], ["Mg", 0.8785, 0.6824, 0.483], ["Mg", 0.2709, 0.7322, 0.1031], ["Zr", 0.1402, 0.8193, 0.5591], ["N", 0.9533, 0.0593, 0.3476], ["O", 0.817, 0.4403, 0.9321], ["Mg", 0.4291, 0.5491, 0.2365], ["Zr", 0.3229, 0.9981, 0.1264], ["O", 0.9057, 0.7107, 0.0172], ["Mg", 0.7277, 0.4763, 0.5052], ["O", 0.9059, 0.4908, 0.1373], ["Mg", 0.1487, 0.7378, 0.8573], ["O", 0.6863, 0.6203, 0.0598], ["O", 0.2164, 0.0276, 0.2713], ["O", 0.4576, 0.5679, 0.6542], ["Mg", 0.9028, 0.7347, 0.7349], ["Zr", 0.9795, 0.5485, 0.9746], ["O", 0.4899, 0.6686, 0.3507], ["Mg", 0.5359, 0.159, 0.9006], ["O", 0.679, 0.1835, 0.0138], ["N", 0.2539, 0.3792, 0.0922], ["Zr", 0.6497, 0.7566, 0.3956], ["O", 0.8431, 0.2813, 0.241], ["O", 0.8479, 0.2963, 0.7318], ["Zr", 0.4495, 0.9762, 0.6442], ["O", 0.0968, 0.4574, 0.3528], ["Zr", 0.4733, 0.4013, 0.7332], ["O", 0.6254, 0.375, 0.1148], ["O", 0.4021, 0.8498, 0.0483], ["O", 0.9889, 0.6165, 0.8193], ["Mg", 0.9838, 0.982, 0.7681], ["Zr", 0.6289, 0.6742, 0.6956], ["Mg", 0.4632, 0.5559, 0.4838], ["N", 0.8376, 0.118, 0.5639], ["N", 0.8088, 0.5788, 0.3486], ["O", 0.0906, 0.4041, 0.9242], ["Zr", 0.7996, 0.3273, 0.0727], ["O", 0.6337, 0.6298, 0.5216], ["N", 0.8266, 0.5861, 0.6422], ["N", 0.4327, 0.9181, 0.2573], ["O", 0.0875, 0.4172, 0.6397], ["Zr", 0.4514, 0.2633, 0.4435]]}, "run_times": ["r²SCAN and HSE06 on the channel's crystal in our DFT code (4 atoms): 11 s on 16 vCPUs (Intel Xeon).", "melt, quench and vibrations of the glass with PET-MAD, 6 runs (115 atoms): 2,137 to 2,238 s each on 4 vCPUs (AMD EPYC).", "r²SCAN relaxation of the glass in our DFT code, 6 runs (115 atoms): 210 to 1,038 s each on 16 vCPUs (AMD EPYC, Intel Xeon).", "levels of the glass in our DFT code, once with HSE06 and twice with dielectric-dependent PBE0, 6 runs (115 atoms): 276 to 487 s each on 16 vCPUs (AMD EPYC, Intel Xeon).", "melt and quench of the insulator on the channel with PET-MAD, 10 runs (296 atoms): 733 to 1,721 s each on 16 vCPUs (AMD EPYC, Intel Xeon).", "r²SCAN relaxation of the stack in our DFT code, 10 runs (386 atoms): 341 to 924 s each on 16 vCPUs (AMD EPYC, Intel Xeon)."]}